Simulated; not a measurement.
{"formula": "Nb9Ni4Si", "space_group": "I4/mcm", "property": "relaxed structure and formation energy", "method": {"name": "r²SCAN", "program": "dft", "known_error": "On alloys and other crystals with few anions or none in our tests, it missed measured formation enthalpies by 0.05 eV per atom and volumes by 1.5% on average. Its competing phases and elements may have used any of our builds. Put on one zero, their energies agreed within 0.13 meV per atom in nine of ten, but about one magnetic run in fifty ended in another state."}, "notes": ["A learned potential took the relaxation's first steps, and DFT finished it. No distortion of lower symmetry was looked for, except any that an order of spins or orbitals brings, so the crystal may be unstable against one.", "The hull is built from a list of measured and predicted phases of these elements, in the same method. Most of those were relaxed by a learned potential and then loosely by DFT, which in a few left the potential's cell as it was.", "In our tests the cohesive energies of 22 transition metals missed by 0.4 eV per atom on average, and a compound carries its elements' errors in proportion.", "The states at the Fermi level are averaged over about 0.1 eV.", "A label such as Nb1 counts that element's sites, in the structure's order.", "The formation energy is relative to bcc Nb, ferromagnetic fcc Ni and diamond Si.", "Our list of phases has no other structure of this formula, so none was compared."], "values": {"formation_energy_eV_per_atom": -0.267, "energy_above_hull_meV_per_atom": 29, "cohesive_energy_eV_per_atom": 6.06, "band_gap_eV": 0.0, "states_at_fermi_level_per_eV_per_atom": 0.93, "unenhanced_sommerfeld_coefficient_mJ_per_K2_per_mol_of_atoms": 2.2, "density_g_per_cm3": 8.48, "volume_Å3_per_atom": 15.37, "magnetic_order": "none", "dimensions_of_bonding": 3, "is_polar": false, "nearest_neighbours_Å": {"Nb–Nb": 2.51, "Ni–Ni": 2.51, "Si–Si": 2.51}, "neighbours": {"Nb1": "10 Nb (2 at 2.51 and 8 at 3.12 Å) and 4 Ni at 2.73 Å", "Nb2": "9 Nb (2 at 2.53 to 2.64 and 7 at 3.01 to 3.12 Å) and 5 Ni (2 at 2.73, 2 at 2.81 and 1 at 2.82 Å)", "Nb3": "10 Nb at 2.64 to 3.37 Å, 2 Si at 2.69 Å and 3 Ni (2 at 2.77 and 1 at 2.78 Å)", "Ni1": "4 Ni (2 at 2.51 and 2 at 2.54 Å) and 8 Nb (4 at 2.73 and 4 at 2.77 Å) [icosahedron]", "Ni2": "2 Ni at 2.54 Å and 10 Nb at 2.73 to 2.82 Å [icosahedron]", "Si": "2 Si at 2.51 Å and 8 Nb at 2.69 Å"}, "lowest_mixture_of_other_formulas": [{"formula": "Nb4NiSi", "space_group": "P4/nbm", "share_of_atoms": 0.429, "formation_energy_eV_per_atom": -0.446, "structure_is_from": "our own calculations"}, {"formula": "Nb2Ni", "space_group": "I4/mcm", "share_of_atoms": 0.386, "formation_energy_eV_per_atom": -0.169, "structure_is_by_analogy": true}, {"formula": "Nb7Ni6", "space_group": "R-3m", "share_of_atoms": 0.186, "formation_energy_eV_per_atom": -0.21, "structure_is_from": "the Materials Project"}], "energy_above_that_mixture_meV_per_atom": 29}, "structure": {"cell": {"a": 13.101, "c": 5.014}, "sites": [["Nb", "4b", 0, 0.5, 0.25], ["Nb", "16k", 0.0701, 0.2934, 0], ["Nb", "16k", 0.0831, 0.8381, 0], ["Ni", "8e", 0.25, 0.25, 0.25], ["Ni", "8h", 0.131, 0.631, 0], ["Si", "4a", 0, 0, 0.25]], "relaxed_in": "r²SCAN", "before_relaxation": {"source": "a guess, made by putting other elements into another crystal's structure, and relaxing or resizing it with learned potentials", "space_group": "I4/mcm", "cell": {"a": 13.163, "c": 5.053}, "sites": [["Nb", "4b", 0, 0.5, 0.25], ["Nb", "16k", 0.0697, 0.2934, 0], ["Nb", "16k", 0.0845, 0.8382, 0], ["Ni", "8e", 0.25, 0.25, 0.25], ["Ni", "8h", 0.1327, 0.6327, 0], ["Si", "4a", 0, 0, 0.25]]}}, "notes_on_the_results": {"notes": ["The relaxed crystal is itself among the listed phases, one built by analogy with a form of Nb₉Ni₄Ge.", "No lower state came from starting with parallel or opposed spins."]}, "run_times": {"relaxation_and_ground_state": ["The learned potential PET-OMat, first guess at the structure, which DFT may not use (28 atoms): 11 s on 4 vCPUs (AMD EPYC).", "r²SCAN single point, 3 runs (28 atoms): from 19 s (80 k-points, light settings) to 64 s (24 k-points, spin-polarised) on 4 vCPUs, summing to 2.4 min.", "r²SCAN single point, 21 runs: from 10 s to 3.7 min (both of those: 28 atoms, 81 k-points, spin-polarised, light settings) on 16 vCPUs, summing to 18 min.", "r²SCAN relaxation (28 atoms, 80 k-points, 5 steps): 31 s on 16 vCPUs (AMD EPYC).", "r²SCAN single point with band energies (28 atoms, 135 k-points, bands at 82 k-points): 67 s on 16 vCPUs (Intel Xeon).", "Together these used 5.3 vCPU-hours."]}}